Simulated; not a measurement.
{"formula": "CaTa2Rh3", "space_group": "P4/mmm", "property": "optical response and colour of a metal", "method": {"name": "r²SCAN", "program": "dft", "known_error": "In our tests on 21 metals, its reflectance near 633 nm missed the measured one by 4 percentage points in the median, but by 19 to 28 in copper, TiN and AuAl₂, and in an earlier test by 38 in VN."}, "notes": ["The spectrum is that of independent particles, without local fields or spin–orbit coupling. The free electrons' damping isn't calculated, but taken as 0.1 eV. The transitions between bands are smeared by 0.1 eV, and their lifetimes, which would smooth peaks and dips, are left out.", "A reflectance is a flat surface's at normal incidence, and the colour is that of its mirror reflection in daylight. They and ε are means over polarisations. The film is free-standing and has that mean ε, and the sunlight is AM1.5G. The sphere is far smaller than the wavelength, and a value for a range is a mean over photon energy. The dip is the lowest clear local minimum from 390 to 750 nm, and its place is only rough.", "The lowest plasmon is taken as the first energy at which ε₁ rises through zero with an ε₂ under 2, or under 5 if that zero is sharp. The strongest peak of energy loss can lie far higher. Over 8 eV ε₁ often grazes zero, so the plasmon can be many eV wide, and another zero could have counted. Its energy hasn't been tested against measurement."], "structure": {"cell": {"a": 3.163, "c": 10.627}, "sites": [["Ca", "1a", 0, 0, 0], ["Ta", "2g", 0, 0, 0.344], ["Rh", "1d", 0.5, 0.5, 0.5], ["Rh", "2h", 0.5, 0.5, 0.2153]], "relaxed_in": "r²SCAN", "starting_structure": "a calculated one from the Alexandria database"}, "values": {"unscreened_plasma_energy_of_free_electrons_eV": 3.65, "least_unscreened_plasma_energy_over_polarisations_eV": 1.79, "polarisation_of_plasmon_and_onset": "across c", "lowest_plasmon_eV": 12.14, "interband_onset_eV": null, "reflectance_percent": {"450 nm": 44, "550 nm": 46, "633 nm": 49, "650 nm": 50}, "permittivity_at_633_nm": {"ε1": 5.2, "ε2": 16}, "dip_in_reflectance": {"wavelength_nm": 470, "reflectance_percent": 42}, "interband_ε2": {"0.5 eV": 65, "0.75 eV": 45, "1 eV": 40, "1.25 eV": 25, "1.5 eV": 18, "2 eV": 16, "3 eV": 19, "5 eV": 12}, "colour_CIELAB": {"L*": 74, "a*": 2, "b*": 2, "C*": 3}, "sunlight_absorbed_by_an_opaque_piece_percent": 45, "daylight_through_a_10_nm_film_percent": 27, "width_of_hyperbolic_range_eV": 0.0, "absorption_of_a_small_sphere_in_water_um2_per_um3": {"400 to 700 nm": 13, "700 to 1350 nm": 5.7}, "mean_interband_ε2_from_800_to_2500_nm": 37}, "ground_state": {"method": "r²SCAN", "program": "dft", "energy_above_hull_meV_per_atom": 66, "magnetic_order": "none"}, "notes_on_the_results": {"notes": ["The free electrons' plasma energy is 3.65 eV (4.3 across c and 1.8 along c). The plasmon is given for light polarised across c, where the crystal conducts best. That polarisation's ε₁ first rises through zero at 2.05 eV, but with an ε₂ of 14 that is too damped to count as a plasmon. The lowest zero that is sharp, or has little loss, is the plasmon at 12.14 eV.", "Up to 8 eV, the mean ε₂ of the transitions between bands has a local peak of 19 at 3.0 eV. For light polarised across c, the ε₂ of the transitions between bands is already over 1 at 0.3 eV, the lowest energy that is looked at, so no onset is given. A clear window, in which it stays under 1 just above the plasmon, is looked for only where the plasmon lies under 5 eV.", "At 633 nm, by axis, ε is −0.99 + 15i across c and 18 + 18i along c. Depending on the polarisation, it reflects 50% across c and 48% along c, a contrast of 2 points.", "The absorption of a small sphere of it in water has no strong, clear peak between 0.5 and 5 eV, but rises to 42 μm² per μm³ by 5 eV. The sphere's plasmon needs ε₁ near −3.5 and a small ε₂.", "From 0.3 eV, the lowest energy that is looked at, to 2.05 eV, ε₁ is negative for one polarisation and positive for another, and that is the widest of several such stretches. But to count as hyperbolic it has to be larger in size than ε₂ in both, and no such range is 0.05 eV wide. Within that stretch it comes nearest at 1.40 eV, where ε is −10 + 22i across c and 8.0 + 16i along c."]}, "run_times": {"this_property": ["r²SCAN single point with independent-particle optics (6 atoms, 588 k-points, 147-point k-mesh for the optics, 107 bands, k·p interpolation between the k-points): 44 s on 4 vCPUs (AMD EPYC)."]}}